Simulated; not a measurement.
{"formula": "ScHfN2", "space_group": "R-3m", "property": "orbital make-up of the electronic states", "method": {"name": "r²SCAN, with Löwdin's projections of the states", "program": "our DFT code", "known_error": "In our tests on 61 crystals, our DFT code and VASP agreed within 0.05 eV on a centre and 1 point on a share nine times in ten, but another choice of orbitals often changes a share by 10 to 60% of itself, and typically moves a centre by 0.1 eV, or by 0.3 for an early metal's d and 0.7 for a metal's p."}, "notes": ["Our DFT code projects the states on free atoms' orbitals, made orthogonal by Löwdin's method, and our own script averages over energy, so counts and shares are approximate.", "A shell's centre is the mean energy of the middle 80% of its filled states, over all its element's atoms, and its marks are the means around their 10% and 90% points. Its count includes its share of the bonds, so a formally empty shell has one too.", "What a shell has below the lowest energy that is counted, as in the 2s bands of N, O and F, is left out, so its count can be short.", "Energies are from the Fermi level, and states are counted down to −12 eV. A shell may have gaps between its marks, so its centre is a mean and needn't be a level. Weight in a distant band can pull a mark far out, and the centre too.", "Densities of states are of both spins, and are converged to about 5%, except beside narrow peaks and in dips. Those at the Fermi level are averaged over about 0.1 eV, so beside a steep edge they take in its tail.", "The rest of the states lies in shells that aren't named, such as most elements' outer s, or in no orbital, as between the atoms. Most metals' empty p shells aren't projected on, so their neighbours' counts and shares take in part of that weight.", "The d shell of Sc is wide enough to take in part of the neighbours' states, so its weight in the filled states and at the Fermi level can be too high.", "These states are calculated without spin–orbit coupling, which would split Hf 5d."], "structure": {"cell": {"a": 3.188, "c": 15.632}, "sites": [["Sc", "3a", 0, 0, 0], ["Hf", "3b", 0, 0, 0.5], ["N", "6c", 0, 0, 0.2484]], "relaxed_in": "r²SCAN", "starting_structure": "a calculated one, made by putting other elements into a structure from the Materials Project or the Crystallography Open Database and relaxing it with the learned potential PET-OMat"}, "values": {"filled_shells": {"Sc 3d": {"electrons_per_atom": 1.6, "centre_eV": -4.13, "lower_mark_eV": -6.5, "upper_mark_eV": -0.6}, "Hf 5d": {"electrons_per_atom": 2.2, "centre_eV": -4.87, "lower_mark_eV": -6.9, "upper_mark_eV": -0.8}, "N 2p": {"electrons_per_atom": 4.2, "centre_eV": -5.07, "lower_mark_eV": -6.7, "upper_mark_eV": -3.6}}, "states_at_the_fermi_level_per_eV_per_atom": 0.22, "mean_states_per_eV_per_atom_in_ranges_from_the_fermi_level": {"−1.5 to 0 eV": 0.14, "−0.3 to 0 eV": 0.21, "0 to 0.3 eV": 0.23, "0 to 1.5 eV": 0.31}, "shares_at_the_fermi_level_percent": {"Hf 5d": 43, "Sc 3d": 37, "N 2p": 17, "the rest": 3}, "states_at_the_fermi_level_per_eV_per_atom_of_its_element": {"Sc 3d": 0.33, "Hf 5d": 0.38, "N 2p": 0.076}}, "ground_state": {"method": "r²SCAN", "program": "our DFT code", "energy_above_hull_meV_per_atom": 0, "magnetic_order": "none"}, "notes_on_the_results": {"notes": ["Within 1.5 eV of the Fermi level the density of states, per eV and atom and averaged over about 0.1 eV, is highest (0.41) at the upper end of that range. Within 1.5 eV of the Fermi level it is lowest (0.074) at the lower end of that range."]}, "run_times": {"this_property": ["Our DFT code, r²SCAN single point with density of states (4 atoms, 13×13×13 k-mesh, 24×24×24 k-mesh for the density of states): 9 s on 16 vCPUs (AMD EPYC)."]}}